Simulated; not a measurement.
{"formula": "K2Cr2O7", "space_group": "P-1", "property": "refractive index and optical absorption", "method": {"name": "r²SCAN by independent particles, moved to HSE06's gap, without excitons, local fields, phonons or spin–orbit coupling", "program": "dft", "known_error": "In our tests on 54 crystals with direct gaps over 1.2 eV, it missed the refractive index measured below the gap by 3% on average, while Abbe numbers were about a quarter too high, and absorption near the edge was often only half the measured."}, "notes": ["The chromate ion also absorbs light below this gap, by an excitation within the ion, so the gap is no edge of absorption. The onsets and the Abbe number are then too high, and the index too low.", "The onsets share the error of HSE06's gap. We have no test on chromates, and in our tests on 35 oxides of other early transition metals with wide gaps, HSE06 lay 1.0 eV above the measured edge of absorption on average.", "Coordinates of k are in the reciprocal axes of the conventional cell.", "The remaining notes are on the crystal's structure and ground state.", "In a chromate or an alkali metal's vanadate, the gap in r²SCAN can be too wide, as four were by 15 to 23% in our tests."], "structure": {"cell": {"a": 7.376, "b": 7.397, "c": 13.388, "alpha": 94.68, "beta": 98.27, "gamma": 90.5}, "sites": [["K", "2i", 0.1222, 0.1474, 0.14], ["K", "2i", 0.2575, 0.2577, 0.8464], ["K", "2i", 0.296, 0.8357, 0.6409], ["K", "2i", 0.3374, 0.581, 0.341], ["Cr", "2i", 0.1874, 0.069, 0.3891], ["Cr", "2i", 0.1914, 0.3421, 0.583], ["Cr", "2i", 0.1997, 0.6801, 0.0868], ["Cr", "2i", 0.3994, 0.7236, 0.8954], ["O", "2i", 0.0271, 0.9828, 0.3037], ["O", "2i", 0.043, 0.4317, 0.6469], ["O", "2i", 0.0297, 0.8086, 0.0533], ["O", "2i", 0.0787, 0.2038, 0.4772], ["O", "2i", 0.1303, 0.5143, 0.1428], ["O", "2i", 0.2658, 0.8804, 0.8532], ["O", "2i", 0.2905, 0.5955, 0.977], ["O", "2i", 0.302, 0.9132, 0.4442], ["O", "2i", 0.3116, 0.4978, 0.544], ["O", "2i", 0.3206, 0.1963, 0.3374], ["O", "2i", 0.3273, 0.2168, 0.6517], ["O", "2i", 0.3534, 0.7979, 0.1621], ["O", "2i", 0.4134, 0.1894, 0.0436], ["O", "2i", 0.4391, 0.5864, 0.8016]], "relaxed_in": "r²SCAN", "starting_structure": "a measured one from the Crystallography Open Database"}, "values": {"refractive_index_at_long_wavelengths": 1.89, "electronic_permittivity": 3.58, "refractive_index_at_589_nm": 1.96, "refractive_index_at_589_nm_by_polarisation": {"at 33° from c": 1.91, "at 45° from b": 1.96, "at 54° from a": 2.0}, "birefringence_at_long_wavelengths": 0.078, "birefringence_at_589_nm": 0.085, "abbe_number": 18, "onset_of_direct_absorption_at_1_per_μm_eV": 4.28, "onset_above_band_gap_eV": 0.02, "onset_of_direct_absorption_at_10_per_μm_eV": 4.34, "direct_absorption_at_589_nm_per_μm": 0, "efficiency_of_an_ideal_solar_cell_0.5_μm_thick_by_direct_absorption_percent": 0.0}, "measured": ["Measured: refractive index 1.738 (single index listed).", "Measured: refractive index 1.738 (at 589 nm, biaxial crystal)."], "ground_state": {"method": "r²SCAN", "program": "dft", "energy_above_hull_meV_per_atom": 0, "magnetic_order": "none"}, "notes_on_the_results": {"notes": ["Every transition is moved up by 1.22 eV, which makes the least direct gap 4.27 eV, as in HSE06. That is also its band gap, to within 0.02 eV.", "The transition across r²SCAN's least direct gap, at a point near k = (0.43, 0.06, 0.33), is weak: its Kane energy 2|p|²/m is 0.06 eV, as a mean over polarisations. Several states lie at each end, and the Kane energy is summed over those at one end. The first transition at that point whose mean Kane energy is 1 eV or more lies 0.62 eV higher. But absorption is strong just above that gap, so the transition across the least direct gap doesn't describe the edge.", "The polarisations' onsets lie close together: their spread, from where one reaches 1 per μm to where all do, is 0.02 eV.", "Up to 11 eV, the mean ε₂, smoothed by 0.1 eV, has 5 peaks, of which the lowest in energy and the most prominent are 6.3 at 5.0 eV, 3.9 at 6.0 eV, 4.7 at 7.0 eV and 4.2 at 8.5 eV."]}, "run_times": {"this_property": ["HSE06 single point with band energies (44 atoms, 8 k-points, bands at 6 k-points): 21 s on 32 vCPUs (AMD EPYC).", "r²SCAN single point with independent-particle optics (44 atoms, 32 k-points, 16-point k-mesh for the optics, 362 bands, k·p interpolation between the k-points): 83 s on 16 vCPUs (Intel Xeon).", "r²SCAN single point with independent-particle optics (44 atoms, 32 k-points, 1 k-point for the optics, 113 empty bands): 53 s on 16 vCPUs (AMD EPYC).", "Together these used 47 vCPU-minutes."]}}